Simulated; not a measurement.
{"formula": "Ti4PdZn5", "space_group": "P4/mmm", "property": "magnetic moments under pressure", "method": {"name": "r²SCAN, from cells of slightly less and more volume with the shape and atoms relaxed, at 0 K", "program": "dft", "known_error": "In our tests of r²SCAN on three strongly magnetic metals, the net moment's fall with pressure was within 12% of the measured one in two of them, but three times too small in YFe₂, and in 29 crystals whose d ln m/d ln V was 1 or more, another meta-GGA found no magnetic order in half, and typically differed by a factor of two in the rest."}, "notes": ["The remaining notes are on the crystal's structure and ground state.", "r²SCAN can give a metal moments that are too large, or that the real one lacks, and can choose the wrong order."], "caution": "The crystal's structure or ground state is in some doubt; see the notes after the results.", "structure": {"cell": {"a": 3.099, "c": 15.695}, "sites": [["Ti", "2g", 0, 0, 0.1961], ["Ti", "2g", 0, 0, 0.3998], ["Pd", "1a", 0, 0, 0], ["Zn", "1d", 0.5, 0.5, 0.5], ["Zn", "2h", 0.5, 0.5, 0.0906], ["Zn", "2h", 0.5, 0.5, 0.3]], "relaxed_in": "r²SCAN", "starting_structure": "a calculated one from the Alexandria database"}, "values": {"log_moment_slope_with_log_volume": 3.36, "hydrostatic_bulk_modulus_GPa": 124}, "ground_state": {"method": "r²SCAN", "program": "dft", "energy_above_hull_meV_per_atom": 63, "magnetic_order": "antiferromagnetic"}, "notes_on_the_results": {"notes": ["With 2% less and more volume (steps of 0.02 in ln V), and the shape and atoms relaxed, in the same magnetic order, the pressure changes by +2.59 and −2.36 GPa, which is a bulk modulus of 124 GPa. Each 1% of volume changes a by 0.26% and c by 0.47%.", "The integral of the spin density's size, which is 0.27 μB per atom, changes by −6.72% when squeezed and by +6.72% when stretched, so d ln m/d ln V is 3.36.", "The remaining notes are on the crystal's structure and ground state.", "Started from a learned potential's guess instead, DFT relaxes the crystal into another form, with space group P4/mmm and 15.14 Å³ per atom, which is 19 meV per atom lower, and which the energy above the hull doesn't count."]}, "run_times": {"this_property": ["r²SCAN relaxation in a fixed cell, 7 runs (10 atoms, 576 k-points, spin-polarised): from 25 s (1 step) to 46 s (3 steps) on 16 vCPUs (AMD EPYC), summing to 3.8 min."]}}